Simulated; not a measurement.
{"formula": "Cs3RbTl2F6", "space_group": "C2/m", "property": "effective masses", "method": {"name": "r²SCAN without spin–orbit coupling or phonons, as the bare bands' conductivity masses, averaged over each edge's carriers at 300 K", "program": "The DFT code and BoltzTraP2 26.3.1"}, "notes": ["A carrier's mass is the harmonic mean over directions.", "The distance to the next band is the least at one k-point, among the states within 0.1 eV of the edge.", "Spin–orbit coupling on its heavy atoms can change the masses markedly.", "Values are capped at 50 mₑ. A heavier mass is only rough, and the interpolation's noise can make it far too light.", "Coordinates of k are in the reciprocal axes of the conventional cell.", "The remaining notes are on the crystal's structure and ground state.", "Without spin–orbit coupling, the gap in r²SCAN of a halide of Tl or Pb is typically about 10% too narrow.", "With spin–orbit coupling a gap in r²SCAN is usually too narrow, so it needn't be nearer the real one than the gap without."], "caution": "Some of these results are doubtful; see the notes after them.", "values": {"electron_mass_mₑ": 0.65, "electron_masses_by_direction_mₑ": {"at 16° from c": 0.53, "along b": 0.65, "at 16° from the normal to the bc plane": 0.83}, "electron_density_of_states_mass_mₑ": 0.64, "effective_density_of_conduction_states_at_300_K_per_cm3": 1.3e+19, "conduction_bottom_at": "zone-boundary point k = (1, 0, −0.5)", "distance_to_the_next_conduction_band_eV": 0.2, "hole_mass_mₑ": 5.6, "hole_masses_by_direction_mₑ": {"along b": 2.5, "along c": 8.9, "normal to the bc plane": "over 50"}, "hole_density_of_states_mass_mₑ": 9.6, "effective_density_of_valence_states_at_300_K_per_cm3": 7.5e+20, "valence_top_at": "near k = (0.36, 0.46, −0.52)", "distance_to_the_next_valence_band_eV": 0.0}, "structure": {"cell": {"a": 17.868, "b": 4.099, "c": 8.204, "beta": 103.32}, "sites": [["Cs", "2a", 0, 0, 0], ["Cs", "4i", 0.3326, 0, 0.6694], ["Rb", "2c", 0, 0, 0.5], ["Tl", "4i", 0.3338, 0, 0.1673], ["F", "4i", 0.1629, 0, 0.5913], ["F", "4i", 0.1704, 0, 0.0697], ["F", "4i", 0.4946, 0, 0.2583]], "relaxed_in": "r²SCAN", "starting_structure": "a calculated one from the Alexandria database"}, "ground_state": {"method": "r²SCAN", "program": "dft", "energy_above_hull_meV_per_atom": 32, "magnetic_order": "none"}, "notes_on_the_results": {"notes": ["Holes, whose edge lies at a point near k = (0.36, 0.46, −0.52): 2.45 mₑ along b, 8.89 along c and 84 normal to the bc plane, with a harmonic mean of 5.64. Their density-of-states mass, with all bands and valleys, is 9.62 mₑ. At the edge's own wavevector, the next band lies 0.07 eV lower. Among the states within 0.1 eV of the edge, that vertical distance falls to zero."], "on_the_method": {"known_error": "We have no test on bands as narrow as its holes', whose masses depend strongly on the functional, and whose real carriers often hop as small polarons."}}, "run_times": {"this_property": ["r²SCAN single point with band energies, 5 runs (12 atoms, 36 k-points): from 12 s (bands at 58 k-points) to 18 s (bands at 320 k-points) on 16 vCPUs (Intel Xeon), summing to 66 s.", "r²SCAN single point with band energies (12 atoms, 36 k-points, bands at 1 k-point): 10 s on 4 vCPUs (Intel Xeon).", "BoltzTraP2, band interpolation and Boltzmann transport (12 atoms, 4 bands, 551 irreducible k-points): 7 s on 4 vCPUs (AMD EPYC).", "Together these used 19 vCPU-minutes."]}}